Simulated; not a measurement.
{"formula": "Cs2Pt3Se4", "space_group": "Fmmm", "property": "relaxed structure and formation energy", "method": {"name": "r²SCAN+rVV10", "program": "our DFT code", "known_error": "On compounds with a large volume per atom in our tests, it missed measured formation enthalpies by 0.06 eV per atom and volumes by 1.7% on average. Its competing phases and elements may have used one too. Put on one zero, their energies agreed within 0.13 meV per atom in nine of ten, but about one magnetic run in fifty ended in another state."}, "notes": ["A learned potential took the relaxation's first steps, and DFT finished it. No distortion of lower symmetry was looked for, except any that an order of spins or orbitals brings, so the crystal may be unstable against one.", "The values with spin–orbit coupling rest on a further run, with no atom moved. All the others leave it out. In our tests on six compounds, our DFT code and VASP differed by 0.01 eV per atom on average in the coupling's effect on the formation energy.", "The hull is built from a list of measured and predicted phases of these elements, in the same method. Most of those were relaxed by a learned potential and then loosely by DFT, which in a few left the potential's cell as it was.", "In our tests the cohesive energies of 22 transition metals missed by 0.4 eV per atom on average, and a compound carries its elements' errors in proportion.", "A label such as Pt1 counts that element's sites, in the structure's order.", "The formation energy is relative to bcc Cs, fcc Pt and trigonal Se.", "Our list of phases has no other structure of this formula, so none was compared.", "The gap in r²SCAN+rVV10 is typically 20 to 30% too narrow, by our tests."], "structure": {"cell": {"a": 6.613, "b": 11.379, "c": 13.627}, "sites": [["Cs", "8i", 0, 0, 0.3525], ["Pt", "4a", 0, 0, 0], ["Pt", "8e", 0.25, 0.25, 0], ["Se", "16m", 0, 0.1674, 0.1157]], "relaxed_in": "r²SCAN+rVV10", "before_relaxation": {"source": "a calculated one from the Materials Project", "space_group": "Fmmm", "cell": {"a": 6.691, "b": 11.435, "c": 14.129}, "sites": [["Cs", "8i", 0, 0, 0.3537], ["Pt", "4a", 0, 0, 0], ["Pt", "8e", 0.25, 0.25, 0], ["Se", "16m", 0, 0.1676, 0.111]]}}, "values": {"formation_energy_eV_per_atom": -0.814, "energy_above_hull_meV_per_atom": 0, "cohesive_energy_eV_per_atom": 4.23, "band_gap_eV": 1.44, "gap_is_direct": false, "least_direct_gap_eV": 1.53, "density_g_per_cm3": 7.56, "volume_Å3_per_atom": 28.49, "magnetic_order": "none", "formation_energy_with_spin_orbit_eV_per_atom": -0.788, "band_gap_with_spin_orbit_eV": 1.42, "least_direct_gap_with_spin_orbit_eV": 1.51, "dimensions_of_bonding": 3, "is_polar": false, "nearest_neighbours_Å": {"Pt–Se": 2.47, "Cs–Se": 3.75}, "neighbours": {"Cs": "8 Se (2 at 3.75, 2 at 3.81 and 4 at 3.84 Å) and 6 Pt (4 at 3.86 and 2 at 3.87 Å)", "Pt1": "4 Se at 2.47 Å [PtSe₄ square, angles 79 to 101°]", "Pt2": "4 Se at 2.47 Å [PtSe₄ square, angles 79 to 101°]", "Se": "3 Pt at 2.47 Å and 4 Cs (1 at 3.75, 1 at 3.81 and 2 at 3.84 Å)"}, "shortest_distances_of_other_pairs_Å": {"Pt–Pt": 3.29}, "lowest_mixture_of_other_formulas": [{"formula": "CsPt2Se3", "space_group": "R-3m", "share_of_atoms": 0.667, "formation_energy_eV_per_atom": -0.755, "structure_is_from": "the Materials Project"}, {"formula": "Cs2PtSe2", "space_group": "Immm", "share_of_atoms": 0.278, "formation_energy_eV_per_atom": -1.088, "structure_is_by_analogy": true}, {"formula": "Pt", "share_of_atoms": 0.056}], "energy_above_that_mixture_meV_per_atom": -9}, "notes_on_the_results": {"notes": ["Through its 4 Se, each Pt shares edges with 4 Pt. That count leaves out Cs.", "The relaxed crystal is itself among the listed phases, one from the Materials Project, and the Materials Project or the COD lists a sample in its space group.", "No moments survive from a start with parallel spins.", "The band gap is indirect, from the zone-boundary point k = (0, 1, 1) to a point near k = (0.42, 0.04, 1). The least direct gap lies at the zone-boundary point k = (0, 1, 1). Here k is in the reciprocal axes of the conventional cell."]}, "run_times": {"relaxation_and_ground_state": ["Our DFT code, r²SCAN+rVV10 single point, 3 runs (9 atoms): from 9 s (3×3×3 k-mesh) to 18 s (189 k-points) on 4 vCPUs (AMD EPYC), summing to 42 s.", "Our DFT code, r²SCAN+rVV10 relaxation (9 atoms, 32 k-points, 5 steps): 16 s on 4 vCPUs (AMD EPYC).", "Our DFT code, r²SCAN+rVV10 single point with band energies (9 atoms, 32 k-points, bands at 74 k-points): 11 s on 16 vCPUs (AMD EPYC).", "Our DFT code, r²SCAN+rVV10 single point with band energies, 2 runs (9 atoms, 32 k-points): 14 s (bands at 34 k-points) and 18 s (bands at 32 k-points) on 4 vCPUs (AMD EPYC).", "Our DFT code, r²SCAN+rVV10+SOC single point with band energies (9 atoms, 3×3×3 k-mesh, bands at 12 k-points): 10 s on 16 vCPUs (AMD EPYC).", "Together these used 12 vCPU-minutes."]}}